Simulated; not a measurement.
{"formula": "NaBr", "space_group": "Fm-3m", "property": "band gap", "method": {"name": "HSE06, without phonons or spin–orbit coupling, but for the values that name the coupling", "program": "dft", "known_error": "In our tests on ten ionic halides to which it gave 4 to 6 eV, HSE06 was 1.1 to 2.6 eV narrower than the measured band gap."}, "notes": ["The change that spin–orbit coupling makes to the gap is from HSE06 made self-consistent with it."], "values": {"band_gap_eV": 5.5, "gap_type": "direct", "valence_top_at": "Γ", "conduction_bottom_at": "Γ", "least_direct_gap_eV": 5.5, "band_gap_with_spin_orbit_eV": 5.31, "least_direct_gap_with_spin_orbit_eV": 5.31}, "measured": ["The measured band gap is 7.1 eV, at an unstated temperature, taken here to be of the form with space group Fm-3m (quoted by Aguado et al., arXiv:cond-mat/9809176, 1998).", "The measured optical gap is 6.7 eV, at an unstated temperature, from the lowest absorption peak, taken here to be of the form with space group Fm-3m (quoted by Onishi and Fu, arXiv:2406.06783, 2024).", "A measured gap includes the effects of vibrations and of spin–orbit coupling, which usually narrow it, and an optical one is lower again by the exciton's binding. Where the gap is indirect, a value that isn't said to be direct or indirect may be the lowest direct gap.", "A measured optical gap includes the effect of vibrations, which usually narrow it, by as much as 1 eV in the widest gaps. The exciton's binding lowers it too, and only some calculations include that. It can lie above a calculated one where the gap is indirect or forbidden, or where it is read from a Tauc plot, which depends on the kind of transition that is assumed.", "Measured: band gap 7.1 eV.", "Measured: band gap 7.5 eV (NaCl structure, approximate value).", "Measured: band gap 7.5 eV (rock-salt, approximate).", "Measured: band gap 7.7 eV (single crystal).", "Measured: optical gap 6.7 eV (lowest absorption peak)."], "structure": {"cell": {"a": 5.897}, "sites": [["Na", "4a", 0, 0, 0], ["Br", "4b", 0.5, 0.5, 0.5]], "relaxed_in": "r²SCAN+rVV10", "starting_structure": "a measured one from the Crystallography Open Database"}, "ground_state": {"method": "r²SCAN+rVV10", "program": "dft", "energy_above_hull_meV_per_atom": 0, "band_gap_eV": 4.99, "magnetic_order": "none"}, "run_times": {"this_property": ["HSE06 single point with band energies (2 atoms, 5×5×5 k-mesh, bands at 1 k-point): 4 s on 16 vCPUs (AMD EPYC).", "r²SCAN+SOC single point with band energies (2 atoms, 5×5×5 k-mesh, with a search for the band edges over many further k-points): 4 s on 4 vCPUs (AMD EPYC).", "HSE06+SOC single point (2 atoms, 5×5×5 k-mesh): 7 s on 16 vCPUs (AMD EPYC).", "r²SCAN single point, 2 runs (2 atoms): 4 s (6×6×6 k-mesh) and 5 s (9×9×9 k-mesh) on 4 vCPUs (AMD EPYC).", "r²SCAN single point with band energies, 2 runs (2 atoms, 6×6×6 k-mesh): 3 s (bands at 45 k-points) and 4 s (bands at 2 k-points) on 4 vCPUs (AMD EPYC).", "Together these used 4.3 vCPU-minutes."]}}